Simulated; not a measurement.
{"formula": "Ba2BiAlTe5", "space_group": "Cmc2_1", "property": "dielectric response", "method": {"name": "r²SCAN perturbation theory for the field, and r²SCAN+rVV10 finite displacements for the vibrations, at 0 K", "program": "dft", "known_error": "In our tests of r²SCAN on salts of Pb or Bi, without spin–orbit coupling, the static permittivity was typically 17% from the measured one and up to 68% (12 crystals), and no electronic permittivity under 10 was compared with a measurement."}, "notes": ["r²SCAN can greatly overstate the polar distortion of a salt of Pb or Bi, and the frequencies and the static permittivity may then be well off.", "The indices and the reflectance, at normal incidence, hold well below the gap and above the vibrations, and the polarisability is by Clausius and Mossotti's relation. A single permittivity is a mean over directions, and the single index and the reflectance follow from the mean electronic permittivity. The principal indices are listed lowest first, and the birefringence is their spread.", "Tensors have x along a and y in the plane of a and b, and a Born tensor is that of the atom at its site's listed position, with a row for each direction of the field. An element's sites are numbered in the structure's order.", "The listed frequencies are harmonic, at Γ and transverse, with each degenerate set given once. Stability away from Γ wasn't calculated.", "The static permittivity is for a cell that keeps its shape, so it leaves out any part from a piezoelectric strain.", "The remaining notes are on the crystal's structure and ground state.", "Without spin–orbit coupling, the gap in r²SCAN+rVV10 of a compound of Pb, Bi or Po can be far wider than the real one, as it is in PbTe and Bi₂Te₃.", "With spin–orbit coupling a gap in r²SCAN+rVV10 is usually too narrow, so it needn't be nearer the real one than the gap without."], "caution": "Some of these results are doubtful; see the notes after them.", "structure": {"cell": {"a": 4.511, "b": 20.167, "c": 14.237}, "sites": [["Ba", "4a", 0, 0.116, 0], ["Ba", "4a", 0, 0.126, 0.3605], ["Bi", "4a", 0, 0.2055, 0.6579], ["Al", "4a", 0, 0.4414, 0.264], ["Te", "4a", 0, 0.0365, 0.6617], ["Te", "4a", 0, 0.2898, 0.0111], ["Te", "4a", 0, 0.3149, 0.3172], ["Te", "4a", 0, 0.3519, 0.679], ["Te", "4a", 0, 0.5042, 0.422]], "relaxed_in": "r²SCAN+rVV10", "starting_structure": "a calculated one from the Alexandria database"}, "values": {"static_permittivity": 21.7, "electronic_permittivity": 8.64, "ionic_permittivity": 13.1, "refractive_index": 2.94, "principal_refractive_indices": [2.808, 2.898, 3.103], "birefringence": 0.295, "reflectance_below_the_gap": 0.242, "electronic_polarisability_Å3_per_formula_unit": 55.5, "static_permittivity_tensor": [[27.8, 0, 0], [0, 19.1, 0], [0, 0, 18.2]], "electronic_permittivity_tensor": [[9.63, 0, 0], [0, 8.4, 0], [0, 0, 7.88]], "born_charges_e": [{"site": "Ba1", "mean": 2.83, "tensor": [[2.54, 0, 0], [0, 2.75, 0.33], [0, 0.38, 3.18]]}, {"site": "Ba2", "mean": 2.88, "tensor": [[2.75, 0, 0], [0, 2.95, -0.44], [0, 0.24, 2.95]]}, {"site": "Bi", "mean": 4.62, "tensor": [[6.52, 0, 0], [0, 4.13, -0.24], [0, -0.26, 3.21]]}, {"site": "Al", "mean": 2.3, "tensor": [[2.76, 0, 0], [0, 2.36, 0.5], [0, 0.66, 1.77]]}, {"site": "Te1", "mean": -2.28, "tensor": [[-2.62, 0, 0], [0, -2.96, 0.09], [0, -0.07, -1.26]]}, {"site": "Te2", "mean": -2.8, "tensor": [[-4.34, 0, 0], [0, -1.31, 0.16], [0, 0.39, -2.75]]}, {"site": "Te3", "mean": -2.96, "tensor": [[-3.77, 0, 0], [0, -2.28, -0.26], [0, -0.42, -2.82]]}, {"site": "Te4", "mean": -2.43, "tensor": [[-1.93, 0, 0], [0, -3.09, -0.24], [0, -0.02, -2.28]]}, {"site": "Te5", "mean": -2.16, "tensor": [[-1.92, 0, 0], [0, -2.56, -0.01], [0, -0.2, -1.99]]}], "infrared_active_frequencies_cm-1": [16, 31, 32, 39, 46, 47, 51, 51, 57, 59, 61, 64, 66, 71, 76, 78, 82, 83, 86, 90, 91, 95, 99, 105, 106, 106, 112, 114, 117, 118, 120, 120, 126, 127, 130, 131, 134, 231, 280, 286, 335, 341], "permittivity_that_each_adds": [0.9, 0.0, 0.13, 1.25, 0.53, 0.99, 0.11, 0.02, 0.78, 0.1, 0.02, 0.62, 3.38, 0.1, 0.14, 0.07, 0.0, 0.1, 0.0, 0.0, 0.14, 0.07, 0.06, 0.34, 0.0, 0.34, 0.98, 0.21, 0.51, 0.35, 0.09, 0.0, 0.15, 0.0, 0.03, 0.01, 0.01, 0.33, 0.15, 0.0, 0.07, 0.01], "other_optical_frequencies_cm-1": [35, 50, 53, 63, 73, 99, 101, 111, 229], "highest_polar_longitudinal_frequency_cm-1": 342}, "ground_state": {"method": "r²SCAN+rVV10", "program": "dft", "energy_above_hull_meV_per_atom": 0, "magnetic_order": "none"}, "notes_on_the_results": {"notes": ["Of the 13.1 that the ions add to the mean permittivity, 3.38 comes from the vibration at 66 cm⁻¹ (kinetic energy 80% Te and 19% Bi) and 1.25 from that at 39 cm⁻¹ (70% Te and 22% Ba). The lowest vibration that adds 0.1 or more is at 16 cm⁻¹ (66% Te, 17% Bi and 14% Ba), and adds 0.90. The polar vibrations' mean frequency, weighted by what each adds and taken over inverse squares, is 44 cm⁻¹.", "The lowest optical vibration's kinetic energy is 66% Te, 17% Bi and 14% Ba, and the highest one's 89% Al and 11% Te.", "The lowest frequency is too near zero to tell whether the crystal would distort, since for such a vibration a real one under 20 cm⁻¹ can't be told from an imaginary one."]}, "run_times": {"this_property": ["r²SCAN+rVV10 finite-difference Γ-point phonons with their ground state (18 atoms, 24 k-points): 35 min on 16 vCPUs (AMD EPYC).", "r²SCAN DFPT permittivity and Born charges with their ground state (18 atoms, 24 k-points, 320-point k-mesh for the field's response in a reduced basis): 10 min on 16 vCPUs (AMD EPYC).", "Together these used 12 vCPU-hours."]}}